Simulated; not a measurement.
{"material": "amorphous SiO₂/largely crystalline HfO₂ with an oxide layer of 75% Ti and 25% Ga", "family": "dipole layers between amorphous silica and largely crystalline hafnia", "design": {"dopant": "Ga", "codopant": "Ti", "share": 75}, "added_cations_1e14_per_cm2": {"Ga": 1.81, "Ti": 5.44}, "method": "Learned potentials made this structure. NEP89 quenched the two films, and PET-MAD relaxed them, and then, with every mass set to 25 u, melted the middle of the stack at 5000 K, held it at 3200 K for 4.5 ps, cooled it to 1400 K in 9 ps and then to 100 K, and relaxed it. r²SCAN at 500 eV (PAW, Γ point, dipole correction) then relaxed it for up to 12 steps, towards 0.12 eV/Å. Atoms tagged 0 stayed where the potentials put them, and those tagged 2 moved as one body. The undoped stacks' and crystalline oxides' values were calculated beforehand in the DFT code, with the same PAW files. A threshold shift is the vacuum step of a blank, which is the same stack with a layer of HfO₂, less this stack's.", "check_against_measurements": "This method missed its check: for six elements, differences between mean shifts were 0.32 V off, where 0.25 was allowed and predicting no change gives 0.44. That supports a large change's direction, and not its size. The other quantities are unchecked. No measured shift was compared for Ga. Measured with Ti alone, in other stacks: about +0.25 V for 1 nm of its oxide (Maeng et al., Applied Physics Letters 96, 082905, 2010).", "limits": "There is no silicon channel, gate metal or fixed charge, and the layer was put at the interface by hand. The potentials have no explicit long-range electrostatics. PET-MAD's energies favour large dipoles more than r²SCAN's do, so it probably exaggerates differences between layers. The slab's free faces can set its gap. The melt's height is fixed by an assumed volume for each oxide, which the added thickness mostly repeats.", "note": "This is one small glass. Its step scatters from glass to glass by 0.6 to 1.2 V, depending on the layer, so only the mean of many is a prediction. A state's shares are as the DFT code divides it among the atoms, and another division would give other shares.", "zero_of_the_shifts": "The blank only adds HfO₂ to HfO₂, which should shift nothing, yet its vacuum step lies 0.26 ± 0.05 V from that of the stack with no layer, for an unknown cause. So the zero of these shifts is unsure by about that much, and those from the blank were mostly more negative than the measured ones.", "threshold_shift_of_all_cells_V": {"mean": 0.003, "standard_error": 0.065, "cells": 126, "mean_from_the_stack_with_no_layer": 0.259}, "r2SCAN": {"vacuum_step_hafnia_less_silica_eV": -1.351, "slab_gap_eV": 3.245, "highest_filled_state_shares": {"Si": 0.0, "O": 0.95, "Hf": 0.05, "Ti": 0.0, "Ga": 0.0}, "lowest_empty_state_shares": {"Si": 0.0, "O": 0.2, "Hf": 0.03, "Ti": 0.77, "Ga": 0.0}, "threshold_shift_V": -0.265, "largest_force_left_eV_per_angstrom": 0.056, "dopants": {"Ga": {"effective_coordination_number": 3.78, "oxygen_bond_angstrom": 1.846, "share_of_its_oxygens_on_Si": 0.38, "share_of_its_oxygens_on_Hf": 0.38}, "Ti": {"effective_coordination_number": 4.01, "oxygen_bond_angstrom": 1.837, "share_of_its_oxygens_on_Si": 0.17, "share_of_its_oxygens_on_Hf": 0.7}}, "Si_O_Si_bridges": 42, "oxygens_on_one_Si": 12, "O_O_bonds": 0}, "structure_from_the_learned_potentials": {"cell_angstrom": [10.5, 10.5, 29.0], "elements": "Si O Si O O O O O O Si O O O O Si Si O Si O Si O O O O Si O Si Si O O Si O O Si Si Si O O O Si O Si O O O Si Si Si Si O O O O O O O O O O O Si Si O O Si O O Si O O O O Hf O O O O O O O O O O O Hf Hf Hf O Hf O O O O O Hf Hf O O Hf O Hf O O O Hf O O O O Hf Hf O O Hf O O O O Hf Hf O O Hf Hf O O Hf O O Hf O O O Hf Hf O O O Hf O Hf O Hf O O Ti O O Ga Ti O O O O O O O O O O Ti O Ti Ga O Ti Ti", "tags": "11101010110010101110000110000110000010011010110111100110111000100001110011112122211211121222111221212222121122212221211121121112211112211221222211111111111111111111111", "positions_angstrom": [[4.23, 9.733, 11.658], [10.305, 1.006, 10.351], [2.19, 9.977, 13.781], [9.895, 1.526, 6.288], [3.51, 2.899, 12.838], [2.95, 8.216, 5.566], [3.482, 9.227, 13.027], [3.954, 6.67, 8.991], [8.078, 2.473, 15.031], [7.62, 3.427, 11.855], [7.539, 0.433, 5.52], [5.524, 9.154, 5.491], [1.606, 7.2, 11.924], [8.316, 4.594, 7.932], [6.851, 8.818, 10.853], [4.426, 3.384, 8.814], [0.081, 1.873, 14.306], [7.242, 4.481, 9.106], [1.973, 2.38, 10.612], [0.412, 2.685, 6.831], [1.203, 8.597, 7.477], [1.874, 0.763, 8.456], [1.94, 2.366, 6.415], [7.423, 5.892, 9.89], [8.189, 6.192, 11.278], [10.326, 4.081, 6.266], [7.068, 9.426, 5.961], [8.041, 10.284, 8.561], [0.317, 2.795, 8.46], [6.0, 8.091, 9.702], [9.333, 2.871, 14.105], [9.375, 7.399, 7.512], [2.1, 6.208, 7.06], [9.219, 7.242, 5.894], [4.06, 9.236, 6.221], [2.875, 1.327, 7.266], [7.344, 5.84, 19.985], [3.12, 4.274, 8.486], [8.546, 5.795, 5.569], [0.626, 4.951, 15.146], [5.819, 9.479, 11.917], [1.636, 7.568, 6.288], [8.95, 2.684, 12.494], [5.764, 4.244, 8.461], [7.611, 3.353, 10.239], [3.413, 2.301, 11.342], [8.265, 1.59, 6.397], [4.481, 8.162, 9.178], [0.648, 6.848, 10.68], [4.484, 3.056, 10.385], [7.696, 9.991, 10.11], [0.289, 7.352, 5.361], [3.415, 0.221, 6.222], [7.743, 7.724, 11.696], [3.682, 8.925, 10.374], [9.588, 9.929, 8.225], [7.572, 10.112, 15.376], [3.929, 0.772, 11.46], [6.354, 2.7, 12.506], [7.849, 1.303, 7.975], [10.303, 8.498, 8.275], [2.657, 5.803, 8.535], [1.462, 5.933, 9.619], [7.112, 9.356, 7.593], [8.732, 4.411, 6.388], [4.313, 8.902, 7.772], [8.168, 8.371, 5.36], [0.974, 1.707, 9.495], [1.212, 10.416, 12.62], [0.068, 8.123, 9.833], [4.19, 2.051, 7.911], [7.878, 3.098, 5.895], [1.373, 1.702, 15.871], [1.111, 3.754, 16.19], [0.142, 6.075, 16.229], [7.781, 8.544, 19.835], [0.656, 4.266, 23.639], [2.033, 3.67, 18.843], [4.158, 4.266, 23.639], [0.657, 9.515, 23.64], [9.409, 1.857, 21.63], [1.776, 8.653, 14.668], [7.319, 3.043, 19.198], [7.657, 9.514, 23.639], [5.638, 6.193, 14.598], [0.607, 4.958, 18.108], [6.226, 7.469, 19.471], [4.159, 9.515, 23.639], [2.548, 1.827, 19.438], [5.908, 9.832, 21.82], [5.906, 1.859, 21.63], [9.409, 9.832, 21.819], [4.585, 6.547, 13.008], [8.678, 1.211, 17.473], [2.745, 7.066, 13.549], [2.407, 8.364, 23.21], [4.154, 7.074, 23.577], [9.634, 8.325, 15.017], [9.408, 3.115, 23.212], [5.94, 1.153, 17.526], [4.158, 5.7, 22.109], [7.66, 4.265, 23.64], [7.66, 7.073, 23.58], [4.159, 1.825, 23.586], [2.353, 7.392, 19.521], [2.407, 4.584, 21.821], [4.345, 3.043, 19.503], [2.577, 5.988, 17.969], [9.408, 4.579, 21.817], [5.908, 3.114, 23.213], [9.408, 8.364, 23.211], [7.635, 0.682, 20.036], [0.658, 7.073, 23.584], [4.159, 0.453, 22.114], [2.402, 7.11, 21.626], [4.086, 5.919, 20.055], [0.658, 1.824, 23.585], [6.904, 7.219, 17.597], [8.54, 6.954, 16.408], [9.573, 7.716, 19.58], [2.41, 1.862, 21.632], [0.746, 6.015, 19.9], [9.198, 1.837, 19.34], [2.408, 3.116, 23.214], [9.686, 8.434, 17.56], [9.684, 3.619, 18.525], [7.547, 4.78, 18.256], [5.909, 4.582, 21.822], [5.909, 7.108, 21.628], [5.886, 1.648, 19.518], [7.852, 5.117, 16.287], [0.627, 1.155, 19.747], [4.127, 0.563, 19.964], [7.659, 0.45, 22.112], [0.657, 5.702, 22.11], [0.46, 0.112, 16.484], [0.813, 8.607, 19.827], [7.658, 1.823, 23.582], [0.659, 0.452, 22.113], [4.298, 8.116, 18.78], [7.66, 5.699, 22.11], [9.411, 7.107, 21.628], [5.908, 8.365, 23.21], [2.409, 9.836, 21.822], [5.365, 4.272, 14.699], [0.495, 8.858, 16.387], [7.269, 7.4, 14.642], [5.469, 4.887, 17.899], [4.408, 0.801, 16.49], [8.222, 9.019, 14.126], [5.349, 1.499, 15.058], [9.87, 4.396, 14.285], [4.049, 6.918, 15.517], [8.795, 10.104, 12.806], [9.797, 6.088, 11.212], [2.646, 0.721, 14.712], [4.387, 9.514, 16.301], [7.658, 5.026, 12.308], [1.815, 5.488, 14.231], [2.002, 8.41, 17.431], [3.899, 4.698, 18.723], [9.253, 6.116, 18.302], [7.426, 1.201, 16.23], [10.124, 0.547, 12.067], [2.891, 1.488, 17.333], [3.75, 8.062, 16.98], [5.102, 2.781, 13.81]]}, "structure_after_r2SCAN": {"cell_angstrom": [10.5, 10.5, 29.0], "elements": "Si O Si O O O O O O Si O O O O Si Si O Si O Si O O O O Si O Si Si O O Si O O Si Si Si O O O Si O Si O O O Si Si Si Si O O O O O O O O O O O Si Si O O Si O O Si O O O O Hf O O O O O O O O O O O Hf Hf Hf O Hf O O O O O Hf Hf O O Hf O Hf O O O Hf O O O O Hf Hf O O Hf O O O O Hf Hf O O Hf Hf O O Hf O O Hf O O O Hf Hf O O O Hf O Hf O Hf O O Ti O O Ga Ti O O O O O O O O O O Ti O Ti Ga O Ti Ti", "tags": "11101010110010101110000110000110000010011010110111100110111000100001110011112122211211121222111221212222121122212221211121121112211112211221222211111111111111111111111", "positions_angstrom": [[4.198, 9.728, 11.697], [10.299, 0.994, 10.388], [2.108, 9.847, 13.718], [9.895, 1.526, 6.288], [3.308, 2.974, 12.796], [2.95, 8.216, 5.566], [3.456, 9.135, 13.042], [3.954, 6.67, 8.991], [7.997, 2.359, 14.934], [7.431, 3.531, 11.791], [7.539, 0.433, 5.52], [5.524, 9.154, 5.491], [1.694, 7.16, 11.9], [8.316, 4.594, 7.932], [6.828, 8.846, 10.837], [4.426, 3.384, 8.814], [-0.066, 1.788, 13.858], [7.226, 4.539, 9.081], [1.94, 2.369, 10.585], [0.412, 2.685, 6.831], [1.203, 8.597, 7.477], [1.874, 0.763, 8.456], [1.94, 2.366, 6.415], [7.47, 5.956, 9.839], [8.212, 6.24, 11.247], [10.326, 4.081, 6.266], [7.068, 9.426, 5.961], [8.041, 10.284, 8.561], [0.317, 2.795, 8.46], [5.982, 8.093, 9.708], [9.131, 2.784, 13.882], [9.375, 7.399, 7.512], [2.1, 6.208, 7.06], [9.219, 7.242, 5.894], [4.06, 9.236, 6.221], [2.875, 1.327, 7.266], [6.847, 5.852, 19.721], [3.12, 4.274, 8.486], [8.546, 5.795, 5.569], [0.339, 4.905, 14.957], [5.801, 9.481, 11.932], [1.636, 7.568, 6.288], [8.66, 2.62, 12.338], [5.764, 4.244, 8.461], [7.472, 3.388, 10.194], [3.354, 2.298, 11.332], [8.265, 1.59, 6.397], [4.464, 8.169, 9.181], [0.689, 6.865, 10.686], [4.455, 3.007, 10.375], [7.661, 10.017, 10.1], [0.289, 7.352, 5.361], [3.415, 0.221, 6.222], [7.739, 7.772, 11.686], [3.686, 8.964, 10.37], [9.588, 9.929, 8.225], [7.288, 10.023, 15.186], [3.872, 0.776, 11.583], [6.124, 2.993, 12.524], [7.849, 1.303, 7.975], [10.303, 8.498, 8.275], [2.657, 5.803, 8.535], [1.453, 5.928, 9.604], [7.112, 9.356, 7.593], [8.732, 4.411, 6.388], [4.313, 8.902, 7.772], [8.168, 8.371, 5.36], [0.94, 1.684, 9.492], [1.101, 10.136, 12.546], [0.096, 8.133, 9.828], [4.19, 2.051, 7.911], [7.878, 3.098, 5.895], [1.116, 1.699, 15.602], [0.742, 3.681, 16.003], [-0.301, 5.976, 16.014], [7.217, 8.541, 19.498], [0.132, 4.308, 23.396], [1.525, 3.693, 18.648], [3.634, 4.309, 23.396], [0.133, 9.558, 23.397], [8.885, 1.899, 21.387], [1.696, 8.614, 14.73], [6.833, 3.086, 19.014], [7.133, 9.556, 23.396], [5.464, 6.054, 15.216], [0.121, 4.958, 17.908], [5.694, 7.433, 19.148], [3.635, 9.557, 23.396], [2.057, 1.857, 19.21], [5.384, 9.874, 21.577], [5.382, 1.901, 21.387], [8.885, 9.874, 21.576], [4.571, 6.327, 13.383], [8.243, 1.078, 17.346], [2.762, 6.936, 13.601], [1.883, 8.407, 22.967], [3.63, 7.117, 23.334], [9.383, 8.269, 14.784], [8.884, 3.157, 22.969], [5.56, 1.204, 17.309], [3.634, 5.742, 21.866], [7.136, 4.308, 23.397], [7.136, 7.116, 23.337], [3.635, 1.867, 23.343], [1.811, 7.441, 19.299], [1.883, 4.626, 21.578], [3.854, 3.105, 19.216], [2.017, 6.012, 17.774], [8.884, 4.621, 21.574], [5.384, 3.157, 22.97], [8.884, 8.406, 22.968], [7.119, 0.715, 19.808], [0.134, 7.115, 23.341], [3.635, 0.495, 21.871], [1.878, 7.153, 21.383], [3.587, 5.944, 19.796], [0.134, 1.866, 23.342], [6.372, 7.204, 17.22], [8.237, 6.999, 16.149], [9.041, 7.743, 19.357], [1.886, 1.904, 21.388], [0.202, 6.05, 19.672], [8.69, 1.859, 19.129], [1.884, 3.159, 22.971], [9.254, 8.466, 17.319], [9.134, 3.639, 18.224], [7.131, 4.776, 18.035], [5.385, 4.625, 21.578], [5.385, 7.15, 21.385], [5.392, 1.686, 19.279], [7.309, 5.161, 16.012], [0.134, 1.199, 19.506], [3.627, 0.616, 19.726], [7.135, 0.492, 21.869], [0.133, 5.744, 21.867], [0.054, 0.207, 16.181], [0.254, 8.631, 19.668], [7.134, 1.866, 23.339], [0.135, 0.494, 21.87], [3.769, 8.161, 18.581], [7.136, 5.741, 21.867], [8.887, 7.15, 21.385], [5.384, 8.407, 22.966], [1.885, 9.878, 21.579], [4.876, 4.166, 14.994], [0.098, 8.938, 16.174], [6.972, 7.375, 14.54], [4.997, 5.021, 17.617], [4.08, 0.868, 16.216], [7.933, 8.973, 13.875], [5.189, 1.424, 14.83], [9.653, 4.309, 14.044], [3.662, 6.891, 15.651], [8.686, 10.137, 12.757], [9.817, 6.147, 11.232], [2.478, 0.7, 14.552], [4.088, 9.578, 16.13], [7.646, 5.092, 12.239], [1.599, 5.454, 14.178], [1.476, 8.538, 17.373], [3.396, 4.752, 18.449], [8.761, 6.139, 18.052], [7.091, 1.115, 16.007], [10.116, 0.581, 12.138], [2.532, 1.528, 17.096], [3.224, 8.239, 16.786], [4.865, 2.898, 13.801]]}, "run_times": ["melt and quench of 2 cells with the learned potential PET-MAD, 64 runs (167 atoms): 2,525 to 5,817 s each on 4 vCPUs (AMD EPYC, Intel Xeon).", "r²SCAN relaxation, 128 runs (167 atoms): 104 to 1,191 s each on 16 vCPUs (AMD EPYC, Intel Xeon).", "HSE06 single point, 4 runs (167 atoms): 773 to 1,158 s each on 16 vCPUs (Intel Xeon)."]}